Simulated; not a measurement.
{"formula": "Sr5W3O14", "space_group": "Cc", "property": "relaxed structure and formation energy", "method": {"name": "r²SCAN", "program": "dft", "known_error": "On oxides and halides in our tests, it missed measured formation enthalpies by 0.07 eV per atom and volumes by 1% on average. Its competing phases and elements may have used any of our builds. Put on one zero, their energies agreed within 0.13 meV per atom in nine of ten, but about one magnetic run in fifty ended in another state."}, "notes": ["The values with spin–orbit coupling rest on a further run, with no atom moved. All the others leave it out.", "The hull is built from a list of measured and predicted phases of these elements, in the same method. Most of those were relaxed by a learned potential and then loosely by DFT, which in a few left the potential's cell as it was.", "In our tests the cohesive energies of 22 transition metals missed by 0.4 eV per atom on average, and a compound carries its elements' errors in proportion.", "A label such as Sr1 counts that element's sites, in the structure's order.", "The crystal's structure is within 0.1 Å of space group Aea2.", "The formation energy is relative to fcc Sr (ferromagnetic in r²SCAN, unlike the real metal; the moments lower that metal by about 8 meV per Sr atom), bcc W and O₂ molecules.", "The gap in r²SCAN is typically 20 to 30% too narrow, by our tests."], "structure": {"cell": {"a": 10.821, "b": 10.727, "c": 10.876, "beta": 89.99}, "sites": [["Sr", "4a", 0, 0.0003, 0], ["Sr", "4a", -0.0001, 0.5004, 0.0533], ["Sr", "4a", 0.0041, 0.2516, 0.278], ["Sr", "4a", 0.2417, 0.2637, 0.5362], ["Sr", "4a", 0.241, 0.2364, 0.0174], ["W", "4a", 0.2428, 0.4916, 0.7743], ["W", "4a", 0.2428, 0.0086, 0.779], ["W", "4a", 0.484, 0.25, 0.2766], ["O", "4a", 0.0111, 0.2049, 0.6122], ["O", "4a", 0.011, 0.2952, 0.941], ["O", "4a", 0.1266, 0.1275, 0.8214], ["O", "4a", 0.1267, 0.3724, 0.7321], ["O", "4a", 0.1522, 0.431, 0.4026], ["O", "4a", 0.1528, 0.0682, 0.1505], ["O", "4a", 0.1703, 0.3878, 0.168], ["O", "4a", 0.1709, 0.1121, 0.3854], ["O", "4a", 0.336, 0.39, 0.8854], ["O", "4a", 0.3364, 0.1103, 0.6681], ["O", "4a", 0.3531, 0.4316, 0.6521], ["O", "4a", 0.3535, 0.0695, 0.9011], ["O", "4a", 0.3748, 0.1286, 0.2324], ["O", "4a", 0.3746, 0.3712, 0.3209]], "relaxed_in": "r²SCAN", "before_relaxation": {"source": "a calculated one from the Materials Project", "space_group": "Cc", "cell": {"a": 10.912, "b": 10.833, "c": 11.075, "beta": 90.11}, "sites": [["Sr", "4a", 0, 0.0018, 0], ["Sr", "4a", 0.0001, 0.4966, 0.0502], ["Sr", "4a", 0.0034, 0.2533, 0.2795], ["Sr", "4a", 0.2402, 0.2631, 0.5351], ["Sr", "4a", 0.2489, 0.237, 0.0239], ["W", "4a", 0.2484, 0.4984, 0.7754], ["W", "4a", 0.249, 0.0031, 0.7766], ["W", "4a", 0.496, 0.2496, 0.2752], ["O", "4a", 0.0045, 0.2053, 0.6077], ["O", "4a", 0.007, 0.2938, 0.9422], ["O", "4a", 0.1264, 0.1282, 0.8179], ["O", "4a", 0.1255, 0.3731, 0.731], ["O", "4a", 0.1496, 0.4294, 0.4023], ["O", "4a", 0.1518, 0.0682, 0.1486], ["O", "4a", 0.1659, 0.3867, 0.1671], ["O", "4a", 0.1681, 0.1107, 0.3859], ["O", "4a", 0.3355, 0.389, 0.8851], ["O", "4a", 0.3374, 0.1132, 0.6675], ["O", "4a", 0.3506, 0.4309, 0.6495], ["O", "4a", 0.3532, 0.0722, 0.9015], ["O", "4a", 0.3744, 0.1275, 0.2324], ["O", "4a", 0.374, 0.3713, 0.3181]]}}, "values": {"formation_energy_eV_per_atom": -2.88, "energy_above_hull_meV_per_atom": 68, "cohesive_energy_eV_per_atom": 6.18, "band_gap_eV": 2.84, "gap_is_direct": false, "least_direct_gap_eV": 3.06, "density_g_per_cm3": 6.39, "volume_Å3_per_atom": 14.35, "magnetic_order": "none", "formation_energy_with_spin_orbit_eV_per_atom": -2.873, "band_gap_with_spin_orbit_eV": 2.79, "least_direct_gap_with_spin_orbit_eV": 3.01, "dimensions_of_bonding": 3, "is_polar": true, "nearest_neighbours_Å": {"W–O": 1.82, "Sr–O": 2.41}, "neighbours": {"Sr1": "8 O (7 at 2.41 to 2.75 and 1 at 3.23 Å)", "Sr2": "7 O at 2.41 to 2.74 Å [1 more O at 3.23 Å]", "Sr3": "8 O at 2.61 to 2.90 Å [distorted SrO₈ cube]", "Sr4 and Sr5": "8 O at 2.41 to 3.16 Å [1 more O at 3.64 to 3.65 Å]", "W1, W2 and W3": "6 O at 1.82 to 2.11 Å [WO₆ octahedron, uneven bonds, angles 80 to 100°]", "O1 and O2": "1 W at 1.88 Å and 4 Sr (2 at 2.52 to 2.70 and 2 at 3.16 to 3.23 Å)", "O3, O4, O13 and O14": "2 W (1 at 1.82 to 1.85 and 1 at 2.08 to 2.11 Å) (151 to 152° apart) and 2 Sr at 2.73 to 2.98 Å", "O5, O6, O11 and O12": "1 W at 1.89 to 1.90 Å and 3 Sr (2 at 2.41 to 2.51 and 1 at 2.85 to 2.90 Å)", "O7, O8, O9 and O10": "1 W at 1.90 to 1.92 Å and 3 Sr at 2.41 to 2.64 Å"}, "shortest_distances_of_other_pairs_Å": {"Sr–W": 3.56, "Sr–Sr": 3.62, "W–W": 3.81}, "lowest_mixture_of_other_formulas": [{"formula": "Sr2WO5", "space_group": "C2/m", "share_of_atoms": 0.727, "formation_energy_eV_per_atom": -2.97, "structure_is_from": "our own calculations"}, {"formula": "SrWO4", "space_group": "I4_1/a", "share_of_atoms": 0.273, "formation_energy_eV_per_atom": -2.89, "structure_is_from": "the Materials Project"}], "energy_above_that_mixture_meV_per_atom": 68}, "notes_on_the_results": {"notes": ["DFT reaches this structure both by itself and after a learned potential has taken the relaxation's first steps. No distortion of lower symmetry was looked for, except any that an order of spins or orbitals brings, so the crystal may be unstable against one.", "Through its 7 to 8 O, each Sr shares faces with 0 to 2 Sr and 0 to 1 W, edges with 4 to 8 Sr and 2 to 4 W, and corners with 0 to 2 Sr and 0 to 3 W. Through their 6 O, W1 and W2 each share edges with 6 Sr, and corners with 4 Sr and 2 W (W–O–W 151 to 152°). Through its 6 O, W3 shares a face with 1 Sr, edges with 5 Sr, and corners with 2 Sr and 4 W (W–O–W 151 to 152°).", "No moments survive from a start with parallel spins.", "The band gap is indirect, from the zone-boundary point k = (1, 0, 0) to Γ. The least direct gap lies at Γ. Here k is in the reciprocal axes of the conventional cell."]}, "run_times": {"relaxation_and_ground_state": ["The learned potential PET-MAD, first guess at the structure, which DFT may not use (44 atoms): 13 s on 4 vCPUs (Intel Xeon).", "r²SCAN single point, 2 runs (44 atoms, spin-polarised): 18 s (18 k-points) and 23 s (16 k-points) on 16 vCPUs (AMD EPYC).", "r²SCAN single point (44 atoms, 16 k-points): 36 s on 4 vCPUs (Intel Xeon 6975P-C).", "r²SCAN relaxation, 2 runs (44 atoms): 1.7 min (16 k-points, 7 steps) and 3.5 min (18 k-points, 10 steps) on 4 vCPUs (AMD EPYC).", "r²SCAN relaxation (44 atoms, 72 k-points, 2 steps): 60 s on 16 vCPUs (Intel Xeon).", "r²SCAN single point with band energies (44 atoms, 18 k-points, bands at 51 k-points): 33 s on 16 vCPUs (AMD EPYC).", "r²SCAN single point with band energies (44 atoms, 18 k-points, bands at 10 k-points): 82 s on 4 vCPUs (Intel Xeon 6975P-C).", "r²SCAN+SOC single point with band energies (44 atoms, 16 k-points, bands at 10 k-points): 65 s on 16 vCPUs (AMD EPYC).", "Together these used 83 vCPU-minutes."]}}